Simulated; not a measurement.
{"material": "amorphous Al₇₆Ba₁₂Sr₁₂ oxynitride with 31% N", "family": "amorphous high-κ oxides", "design": {"base": "Al", "second": "Sr", "second_percent": 12, "third": "Ba", "third_percent": 12, "fourth": null, "fourth_percent": 0, "nitrogen": 31}, "nominal_atomic_percent": {"Al": 34.63, "Ba": 5.47, "N": 16.88, "O": 37.56, "Sr": 5.47}, "method": "One cell of this glass, which learned potentials quenched from the melt and DFT then relaxed. One cell's values scatter about the glass's. Springs kept the hot anions from pairing. So fast a quench leaves more disorder than a real glass has, and the composition may really crystallise or unmix. VASP then calculated the cells in r²SCAN+rVV10 at one k-point, without spin. A cell counts as relaxed if no force is over 0.15 eV/Å. A learned potential proposes how the ions follow a strain or a field, and directions in which it slides are pinned. That can leave one cell's modulus a fifth too high. The moduli are Voigt's averages, an upper bound. Neighbours are counted within 1.32 times the cation's usual distance to its three nearest anions, and their means are over the cations. The mean bond length averages each kind of bond's median. The formation energy is from the elements' crystals and molecules, whose runs had their own cutoff and k-meshes, with no correction. The electrons' responses are plain r²SCAN's. The spectrum is of independent electrons on a finer mesh, with the empty bands raised by HSE06's shift. Tauc's line is fitted where α is 30,000 to 200,000 per cm, and no gap is given where it ends well below the cells' lowest transitions. The index is at 633 nm, from ε∞ in a finite field, with that spectrum's dispersion.", "check_against_measurements": {"summary": "Against measurements on dense films and bulk glasses of oxides and oxynitrides, this method's mean error, and its root-mean-square error in a change, were: density 1% low and 5% (45 cases); Young's modulus 18% low and 21% (29 cases); index 1% high and 3% (34 cases); dielectric constant κ 3% low and 37% (76 cases); Tauc gap 13% low and 23% (31 cases, and 1 with no value). Over amorphous materials of all sorts, they were 1% high and 2% for 50 bond lengths, and 1% high and 13% for 53 coordination numbers. No formation energy or thermal conductivity was compared.", "properties": {"density": {"bar": "met", "least_change_taken_as_resolved": "12%"}, "Young's modulus": {"bar": "missed, with an error in a change of 21% (23% among films), against a bar of 11% and 64% for predicting no change", "least_change_taken_as_resolved": "26%"}, "refractive index": {"bar": "missed, with an error in a change of 4.1% among films, against a bar of 3.5% and 19% for predicting no change", "least_change_taken_as_resolved": "7%"}, "dielectric constant κ": {"bar": "missed, with an error in a change of 37% (45% among films), against a bar of 15% and 90% for predicting no change", "least_change_taken_as_resolved": "57%"}, "Tauc gap": {"bar": "missed, with an error in a change of 23%, against a bar of 9% and 39% for predicting no change", "least_change_taken_as_resolved": "26%"}, "mean bond length": {"bar": "missed, with an error in a change of 2.7% among films, against a bar of 2% and 22% for predicting no change", "least_change_taken_as_resolved": "4%"}, "mean coordination number": {"bar": "missed, with an error in a change of 13% (15% among films), against a bar of 10% and 69% for predicting no change", "least_change_taken_as_resolved": "17%"}}}, "atoms_in_the_cell": {"Al": 35, "Ba": 5, "N": 17, "O": 38, "Sr": 6}, "density_g_per_cm3": 3.614, "youngs_modulus_gpa": 124.888, "mean_coordination": 4.63, "mean_bond_length_angstrom": 2.098, "formation_energy_ev_per_atom": -2.607, "static_dielectric_constant": 9.049, "refractive_index": 1.812, "tauc_gap_ev": 4.268, "bulk_modulus_gpa": 100.638, "shear_modulus_gpa": 48.287, "electronic_dielectric_constant": 3.196, "hse06_gap_between_levels_at_gamma_ev": 3.64, "failures": [], "structure_from_the_learned_potential": {"cubic_cell_side_angstrom": 11.138, "positions_angstrom": {"Al": [[4.2, 8.638, 6.855], [6.504, 6.65, 9.153], [7.262, 5.644, 0.976], [10.379, 4.33, 1.279], [8.838, 0.029, 6.076], [0.106, 4.061, 10.045], [2.068, 3.98, 7.38], [3.79, 7.206, 8.982], [10.005, 8.411, 7.19], [6.601, 0.329, 0.504], [6.097, 9.465, 9.066], [2.015, 8.05, 2.992], [8.849, 2.151, 7.322], [0.852, 9.486, 0.796], [5.916, 0.095, 6.313], [10.317, 5.208, 7.144], [4.511, 2.488, 7.609], [3.642, 1.37, 1.298], [1.565, 6.889, 6.35], [3.006, 0.657, 6.746], [2.08, 1.69, 9.579], [5.359, 5.291, 7.115], [8.404, 4.224, 8.441], [2.001, 11.017, 3.008], [7.32, 8.533, 2.436], [0.453, 1.677, 7.707], [7.057, 0.362, 3.458], [0.424, 1.29, 0.788], [6.922, 1.361, 8.926], [4.796, 9.221, 4.003], [6.093, 2.89, 1.821], [1.65, 9.284, 5.394], [1.823, 6.555, 0.256], [8.635, 2.821, 11.018], [4.746, 1.209, 4.239]], "Ba": [[4.391, 5.847, 3.671], [0.089, 2.491, 4.536], [9.696, 7.222, 10.558], [7.7, 3.785, 4.456], [10.304, 6.758, 3.931]], "N": [[3.886, 4.193, 7.463], [1.859, 7.472, 4.658], [10.182, 1.022, 6.847], [10.507, 2.729, 0.214], [6.152, 1.98, 3.395], [4.564, 1.408, 6.099], [5.754, 10.68, 4.512], [7.277, 2.02, 0.723], [8.448, 2.498, 9.161], [0.465, 5.32, 0.262], [0.926, 5.204, 6.614], [9.124, 3.856, 6.733], [6.86, 10.923, 9.891], [1.172, 3.166, 8.826], [7.421, 0.923, 7.035], [2.895, 10.015, 6.523], [5.201, 6.954, 7.887]], "O": [[6.051, 5.35, 5.524], [3.112, 6.221, 10.226], [5.659, 9.749, 7.317], [5.601, 8.279, 2.714], [7.376, 10.402, 1.951], [2.174, 1.676, 0.187], [3.37, 1.28, 8.46], [9.979, 4.997, 8.995], [0.633, 1.093, 2.508], [0.431, 8.561, 2.264], [9.511, 6.762, 6.743], [4.876, 0.194, 0.897], [7.907, 7.23, 1.4], [8.687, 4.628, 0.46], [4.753, 8.046, 5.288], [2.205, 10.457, 1.276], [8.602, 0.534, 4.366], [6.946, 5.147, 8.292], [10.804, 10.755, 0.43], [8.395, 8.456, 3.787], [0.494, 8.441, 6.535], [5.66, 2.529, 8.883], [4.412, 2.95, 1.207], [1.764, 2.011, 6.507], [2.732, 7.513, 7.576], [3.155, 9.455, 3.328], [10.161, 4.377, 2.993], [0.938, 10.494, 4.353], [7.335, 8.165, 9.22], [4.384, 8.84, 9.551], [8.891, 9.483, 6.415], [0.842, 0.544, 9.029], [2.7, 7.004, 1.761], [10.318, 8.868, 8.82], [1.255, 8.202, 10.828], [3.311, 1.11, 3.128], [6.216, 5.949, 10.739], [6.426, 4.655, 2.154]], "Sr": [[1.55, 9.408, 8.683], [4.159, 9.007, 0.808], [7.146, 7.791, 5.977], [4.557, 4.214, 10.304], [9.965, 10.332, 2.955], [9.499, 10.952, 9.47]]}}, "structure_relaxed_by_dft": {"cubic_cell_side_angstrom": 11.133, "positions_angstrom": {"Al": [[4.193, 8.631, 6.86], [6.505, 6.652, 9.142], [7.269, 5.648, 0.978], [10.378, 4.321, 1.278], [8.82, 0.031, 6.084], [0.109, 4.068, 10.037], [2.064, 3.967, 7.355], [3.783, 7.198, 8.977], [10.006, 8.402, 7.182], [6.6, 0.329, 0.511], [6.084, 9.469, 9.061], [2.013, 8.042, 2.988], [8.833, 2.152, 7.319], [0.848, 9.469, 0.789], [5.903, 0.09, 6.318], [10.306, 5.208, 7.132], [4.507, 2.492, 7.595], [3.645, 1.372, 1.302], [1.565, 6.882, 6.345], [2.996, 0.665, 6.736], [2.081, 1.698, 9.577], [5.362, 5.289, 7.106], [8.407, 4.225, 8.447], [1.999, 11.008, 3.002], [7.316, 8.537, 2.442], [0.446, 1.692, 7.711], [7.057, 0.37, 3.464], [0.42, 1.283, 0.771], [6.917, 1.363, 8.923], [4.793, 9.214, 4.007], [6.093, 2.896, 1.83], [1.654, 9.279, 5.388], [1.828, 6.546, 0.255], [8.634, 2.82, 11.015], [4.747, 1.204, 4.237]], "Ba": [[4.394, 5.841, 3.663], [0.041, 2.437, 4.521], [9.688, 7.223, 10.548], [7.722, 3.805, 4.44], [10.29, 6.749, 3.936]], "N": [[3.885, 4.198, 7.44], [1.856, 7.465, 4.655], [10.17, 1.023, 6.856], [10.506, 2.73, 0.2], [6.154, 1.991, 3.407], [4.559, 1.413, 6.092], [5.754, 10.679, 4.514], [7.277, 2.021, 0.732], [8.445, 2.495, 9.158], [0.463, 5.317, 0.268], [0.921, 5.198, 6.599], [9.119, 3.851, 6.739], [6.845, 10.924, 9.893], [1.177, 3.173, 8.823], [7.412, 0.918, 7.046], [2.896, 10.015, 6.521], [5.198, 6.952, 7.881]], "O": [[6.072, 5.359, 5.518], [3.12, 6.207, 10.223], [5.65, 9.745, 7.318], [5.596, 8.278, 2.71], [7.378, 10.398, 1.959], [2.18, 1.665, 0.191], [3.363, 1.295, 8.449], [9.982, 5.006, 8.982], [0.63, 1.076, 2.49], [0.427, 8.545, 2.259], [9.503, 6.76, 6.73], [4.878, 0.191, 0.912], [7.922, 7.229, 1.415], [8.683, 4.628, 0.454], [4.753, 8.04, 5.292], [2.202, 10.433, 1.275], [8.603, 0.544, 4.372], [6.941, 5.138, 8.29], [10.794, 10.738, 0.421], [8.385, 8.459, 3.802], [0.497, 8.439, 6.528], [5.66, 2.533, 8.865], [4.421, 2.947, 1.207], [1.754, 2.028, 6.498], [2.724, 7.508, 7.578], [3.151, 9.45, 3.333], [10.152, 4.364, 2.996], [0.935, 10.494, 4.351], [7.328, 8.173, 9.21], [4.373, 8.838, 9.535], [8.879, 9.483, 6.435], [0.834, 0.556, 9.034], [2.709, 7.009, 1.754], [10.328, 8.848, 8.816], [1.258, 8.187, 10.814], [3.309, 1.112, 3.127], [6.229, 5.96, 10.733], [6.424, 4.661, 2.151]], "Sr": [[1.552, 9.412, 8.686], [4.158, 9.001, 0.804], [7.146, 7.778, 5.982], [4.574, 4.205, 10.306], [9.96, 10.315, 2.96], [9.483, 10.922, 9.451]]}}, "run_times": ["melt and quench on the learned potential PET-MAD-S 1.6 (with VASP's single points, to correct its pressure), 6 runs (101 atoms): 5,353 to 6,092 s each on 4 vCPUs (AMD EPYC).", "r²SCAN+rVV10 relaxation in VASP, 6 runs (101 atoms): 281 to 743 s each on 16 vCPUs (AMD EPYC, Intel Xeon).", "r²SCAN response to a field in VASP, 4 runs (101 atoms): 1,222 to 1,414 s each on 16 vCPUs (AMD EPYC, Intel Xeon).", "r²SCAN+rVV10 force constants in VASP, 4 runs (101 atoms): 547 to 666 s each on 16 vCPUs (AMD EPYC).", "r²SCAN+rVV10 elastic constants in VASP, 6 runs (101 atoms): 837 to 1,368 s each on 16 vCPUs (AMD EPYC, Intel Xeon).", "HSE06 levels in VASP, 4 runs (101 atoms): 137 to 251 s each on 16 vCPUs (AMD EPYC, Intel Xeon).", "r²SCAN optical spectrum in VASP, 4 runs (101 atoms): 620 to 993 s each on 16 vCPUs (AMD EPYC)."]}